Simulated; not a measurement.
{"formula": "Hf11N12", "space_group": "P-1", "property": "orbital make-up of the electronic states", "method": {"name": "r²SCAN, with Löwdin's projections of the states", "program": "our DFT code", "known_error": "In our tests on 61 crystals, our DFT code and VASP agreed within 0.05 eV on a centre and 1 point on a share nine times in ten, but another choice of orbitals often changes a share by 10 to 60% of itself, and typically moves a centre by 0.1 eV, or by 0.3 for an early metal's d and 0.7 for a metal's p."}, "notes": ["Our DFT code projects the states on free atoms' orbitals, made orthogonal by Löwdin's method, and our own script averages over energy, so counts and shares are approximate.", "A shell's centre is the mean energy of the middle 80% of its filled states, over all its element's atoms, and its marks are the means around their 10% and 90% points. Its count includes its share of the bonds, so a formally empty shell has one too.", "What a shell has below the lowest energy that is counted, as in the 2s bands of N, O and F, is left out, so its count can be short.", "Energies are from the Fermi level, and states are counted down to −12 eV. A shell may have gaps between its marks, so its centre is a mean and needn't be a level. Weight in a distant band can pull a mark far out, and the centre too.", "Densities of states are of both spins, and are converged to about 5%, except beside narrow peaks and in dips. Those at the Fermi level are averaged over about 0.1 eV, so beside a steep edge they take in its tail.", "The rest of the states lies in shells that aren't named, such as most elements' outer s, or in no orbital, as between the atoms. Most metals' empty p shells aren't projected on, so their neighbours' counts and shares take in part of that weight.", "These states are calculated without spin–orbit coupling, which would split Hf 5d."], "values": {"filled_shells": {"Hf 5d": {"electrons_per_atom": 2.3, "centre_eV": -4.77, "lower_mark_eV": -7.3, "upper_mark_eV": -0.7}, "N 2p": {"electrons_per_atom": 4.1, "centre_eV": -5.41, "lower_mark_eV": -7.3, "upper_mark_eV": -3.5}}, "states_at_the_fermi_level_per_eV_per_atom": 0.22, "mean_states_per_eV_per_atom_in_ranges_from_the_fermi_level": {"−1.5 to 0 eV": 0.17, "−0.3 to 0 eV": 0.2, "0 to 0.3 eV": 0.23, "0 to 1.5 eV": 0.29}, "shares_at_the_fermi_level_percent": {"Hf 5d": 77, "N 2p": 19, "the rest": 4}, "states_at_the_fermi_level_per_eV_per_atom_of_its_element": {"Hf 5d": 0.36, "N 2p": 0.08}}, "structure": {"cell": {"a": 6.377, "b": 7.118, "c": 7.135, "alpha": 95.64, "beta": 102.88, "gamma": 116.6}, "sites": [["Hf", "1a", 0, 0, 0], ["Hf", "2i", 0.0074, 0.672, 0.675], ["Hf", "2i", 0.2512, 0.8356, 0.3188], ["Hf", "2i", 0.2553, 0.1648, 0.6762], ["Hf", "2i", 0.2612, 0.521, 0.9997], ["Hf", "2i", 0.4981, 0.3261, 0.3246], ["N", "2i", 0.1081, 0.7411, 0.9965], ["N", "2i", 0.1235, 0.4155, 0.6653], ["N", "2i", 0.1265, 0.0844, 0.3368], ["N", "2i", 0.3666, 0.2577, 0.0007], ["N", "2i", 0.3685, 0.9121, 0.6515], ["N", "2i", 0.3756, 0.5836, 0.3354]], "relaxed_in": "r²SCAN", "starting_structure": "a calculated one from the Open Quantum Materials Database"}, "ground_state": {"method": "r²SCAN", "program": "our DFT code", "energy_above_hull_meV_per_atom": 0, "magnetic_order": "none"}, "notes_on_the_results": {"notes": ["Within 1.5 eV of the Fermi level the density of states, per eV and atom and averaged over about 0.1 eV, is highest (0.38) at +1.45 eV. Within 1.5 eV of the Fermi level it is lowest (0.12) at the lower end of that range."]}, "run_times": {"this_property": ["Our DFT code, r²SCAN single point with density of states (23 atoms, 252 k-points, 1,320-point k-mesh for the density of states): 7.8 min on 16 vCPUs (AMD EPYC)."]}}